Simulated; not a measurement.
{"formula": "AlO(OH)", "space_group": "Pnma", "property": "relaxed structure and ground state", "method": {"name": "LAK", "program": "VASP 6.6.1", "in_general": "The crystal is relaxed with density functional theory in VASP, a plane-wave PAW code, using LAK, a meta-GGA functional, with spin. DFT starts from a learned potential's guess (PET-MAD or PET-OMat) where that lies near the starting structure, and from the starting structure too where the guess goes far. A few collinear magnetic orders are tried wherever a moment survives, and the relaxation keeps the starting symmetry unless such an order lowers it. All this is at 0 K, for perfectly ordered crystals, without zero-point energy, spin–orbit coupling, a Hubbard U or long-range dispersion forces. VASP gives the energies, forces and stresses, and our own optimiser moves the atoms and the cell, with the stress corrected for the finite cutoff."}, "values": {"volume_Å3_per_atom": 7.5, "density_g_per_cm3": 3.32, "formation_energy_eV_per_atom": -2.488, "band_gap_eV": 6.48, "least_direct_gap_eV": 6.48, "magnetic_order": "none"}, "structure": {"cell": {"a": 9.458, "b": 2.855, "c": 4.442}, "sites": [["Al", "4c", 0.1461, 0.25, 0.043], ["O", "4c", 0.2995, 0.25, 0.7815], ["O", "4c", 0.4476, 0.25, 0.3048], ["H", "4c", 0.4166, 0.25, 0.0937]], "relaxed_in": "LAK", "starting_structure": "a measured one from the Crystallography Open Database", "before_relaxation": {"space_group": "Pnma", "cell": {"a": 9.425, "b": 2.845, "c": 4.401}, "sites": [["Al", "4c", 0.1446, 0.25, 0.0448], ["O", "4c", 0.3012, 0.25, 0.7877], ["O", "4c", 0.4465, 0.25, 0.303], ["H", "4c", 0.4124, 0.25, 0.0905]]}}, "measured": ["Measured at an unlisted temperature: a = 9.425 Å, b = 2.845 Å and c = 4.401 Å (Hill, Physics and Chemistry of Minerals, 1979; COD 9005758). The relaxed volume is 1.6% larger. In the measured cell, the relaxed fractional coordinates put every atom within 0.05 Å of its measured place."], "notes_on_the_results": {"notes": ["Relaxed AlO(OH): space group Pnma, 16 atoms in the primitive cell, 7.50 Å³ per atom, 3.32 g/cm³", "Neighbours: Al has 6 O at 1.85 to 2.00 Å [AlO₆ octahedron, angles 76 to 101°]. O1 has 1 H at 1.77 Å on another atom and 3 Al (2 at 1.85 and 1 at 1.86 Å). O2 has 1 H at 0.98 Å and 3 Al (2 at 1.99 and 1 at 2.00 Å). H has 1 O at 0.98 Å, and faces 1 O at 1.77 Å (O–H···O 159°). The shortest Al–Al distance is 2.85 Å.", "Formation energy: −2.488 eV per atom, from fcc Al (space group Fm-3m), O₂ molecules and H₂ molecules.", "Magnetism: no moments survive from a start with parallel spins.", "Band gap (LAK): 6.48 eV, direct, at Γ."]}, "run_times": {"this_calculation": ["VASP, LAK single point, 2 runs (16 atoms): 2.4 min (48 k-points, spin-polarised, light settings) and 2.7 min (160 k-points) on 4 vCPUs (AMD EPYC).", "The learned potential PET-OMat, finite-difference Hessian to precondition DFT's relaxation (16 atoms): 12 s on 4 vCPUs (AMD EPYC).", "VASP, LAK relaxation (16 atoms, 48 k-points, 4 steps): 4.7 min on 4 vCPUs (AMD EPYC).", "VASP, LAK single point with band energies (16 atoms, 80 k-points, bands at 122 k-points): 8.3 min on 4 vCPUs (AMD EPYC).", "Together these used 73 vCPU-minutes."]}}